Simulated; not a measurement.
{"formula": "LuNbO4", "space_group": "I4_1/a", "property": "Seebeck coefficient against doping and temperature", "of": {"carriers": "holes"}, "method": {"name": "Boltzmann equation at a constant relaxation time, on r²SCAN's bands with spin–orbit coupling", "program": "The DFT code and BoltzTraP2 26.3.1", "known_error": "In our only tests with gaps over 1 eV in r²SCAN, on three oxides and TiCoSb, whose gaps reach 2.2 eV, it fell short of all 14 measured coefficients, typically by a third."}, "notes": ["r²SCAN puts lutetium's filled 4f level too high, which may make the holes too heavy. In our tests on 66 wide-gap oxides of Lu, their conductivity mass in r²SCAN was typically 1.5 times that on HSE06's bands, and in 20 it was over twice that.", "BoltzTraP2 interpolated the bands from 209 k-points that symmetry leaves distinct, and misses further points near the edges by about 1 meV.", "Each mass is that of one parabolic band with as many holes and the same conductivity or Seebeck coefficient.", "The values without an axis are for grains of all orientations side by side.", "While one sign of carrier conducts, the coefficient depends on how the relaxation time changes with energy, and not on its length. The second set of values has scattering in proportion to the density of states, which in doped crystals missed measurements by more, nearly always falling short, and sometimes had the wrong sign.", "Doping only moves the Fermi level in the static crystal's bands, which is crude at 10²¹ per cm³. Phonon drag and polarons are left out, and whether the crystal can be so doped or so heated isn't calculated.", "The remaining notes are on the crystal's structure and ground state.", "In a wide-gap oxide of Ti, V, Nb, Ta, Mo or W, the gap in r²SCAN is typically 0 to 15% below the measured edge of absorption, by our tests."], "caution": "Some of these results are doubtful; see the notes after them.", "structure": {"origin_choice": 2, "cell": {"a": 5.134, "c": 10.816}, "sites": [["Lu", "4a", 0, 0.25, 0.125], ["Nb", "4b", 0, 0.25, 0.625], ["O", "16f", 0.1828, 0.0024, 0.2845]], "relaxed_in": "r²SCAN", "starting_structure": "a guess, made by putting other elements into another crystal's structure, and relaxing or resizing it with learned potentials"}, "values": {"net_doping_per_cm3": [1e+18, 1e+19, 1e+20, 1e+21], "seebeck_coefficient_microvolt_per_K": {"300 K": [725, 527, 333, 163], "600 K": [826, 628, 430, 238], "900 K": [869, 671, 473, 276]}, "seebeck_coefficient_with_scattering_by_density_of_states_microvolt_per_K": {"300 K": [631, 433, 241, 88], "600 K": [748, 549, 352, 166], "900 K": [810, 612, 414, 220]}, "seebeck_coefficient_by_axis_microvolt_per_K": {"a": {"300 K": [723, 525, 331, 157], "600 K": [817, 619, 421, 228], "900 K": [860, 662, 464, 267]}, "c": {"300 K": [736, 539, 348, 208], "600 K": [877, 679, 481, 289], "900 K": [907, 709, 510, 312]}}, "conductivity_over_relaxation_time_1e18_per_ohm_m_s": {"300 K": [0.0085, 0.085, 0.84, 7.6], "600 K": [0.0061, 0.06, 0.6, 5.7], "900 K": [0.0044, 0.044, 0.44, 4.2]}, "conductivity_over_relaxation_time_by_axis_1e18_per_ohm_m_s": {"a": {"300 K": [0.011, 0.11, 1.1, 10], "600 K": [0.0076, 0.076, 0.76, 7.0], "900 K": [0.0053, 0.053, 0.53, 5.0]}, "c": {"300 K": [0.0029, 0.029, 0.29, 2.6], "600 K": [0.0029, 0.029, 0.29, 2.9], "900 K": [0.0026, 0.026, 0.26, 2.5]}}, "fermi_level_below_the_valence_band_top_eV": {"300 K": [-0.15, -0.09, -0.03, 0.05], "600 K": [-0.37, -0.25, -0.13, -0.01], "900 K": [-0.62, -0.44, -0.26, -0.08]}, "conductivity_mass_in_electron_masses": {"300 K": [3.3, 3.3, 3.4, 3.7], "600 K": [4.7, 4.7, 4.7, 5.0], "900 K": [6.4, 6.4, 6.4, 6.7]}, "seebeck_mass_in_electron_masses": {"300 K": [6.0, 6.0, 6.1, 6.9], "600 K": [6.6, 6.6, 6.6, 6.6], "900 K": [6.1, 6.1, 6.1, 6.0]}, "highest_power_factor_over_relaxation_time_1e10_W_per_m_K2_s": {"300 K": 20, "600 K": 32, "900 K": 32}, "doping_at_that_power_factor_per_cm3": {"300 K": 1e+21, "600 K": 1e+21, "900 K": 1e+21}, "seebeck_coefficient_at_that_power_factor_microvolt_per_K": {"300 K": 163, "600 K": 238, "900 K": 276}, "gap_of_these_bands_eV": 4.19}, "ground_state": {"method": "r²SCAN", "program": "dft", "energy_above_hull_meV_per_atom": 0, "magnetic_order": "none"}, "notes_on_the_results": {"notes": ["The bands have a gap of 4.19 eV, against a gap of 4.22 eV without spin–orbit coupling.", "Within 0.3 eV of their top, the valence bands have maxima at the zone-boundary point k = (0, 0, 1) (one valley, shared by 2 bands), at a point near k = (0, 0, 0.36) (2 valleys, 0.11 eV lower), at the zone-boundary point k = (0.5, 0.5, 0) (2 valleys, 0.23 eV lower) and at Γ (one valley, 0.26 eV lower). Here k is in the reciprocal axes of the conventional cell. Valleys with a barrier of under 15 meV between them count as one.", "The highest power factor is sought among the dopings of 10¹⁷ to 10²¹ per cm³ that give the coefficient the carriers' own sign, and leave the Fermi level within 0.5 eV of the gap. At 300, 600 and 900 K it is still rising at one of those limits."]}, "run_times": {"this_property": ["r²SCAN+SOC single point with band energies, 3 runs (12 atoms, 75 k-points): from 10 s (bands at 44 k-points) to 34 s (bands at 174 k-points) on 16 vCPUs (AMD EPYC), summing to 54 s.", "BoltzTraP2, band interpolation and Boltzmann transport (12 atoms, 18 bands, 209 irreducible k-points): 9 s on 4 vCPUs (AMD EPYC).", "BoltzTraP2, band interpolation and search for valleys (12 atoms, 18 bands, 209 irreducible k-points): 4 s on 4 vCPUs (AMD EPYC).", "Together these used 15 vCPU-minutes."]}}